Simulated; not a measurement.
{"formula": "Cu2CdGeTe4", "space_group": "I-42m", "property": "point defect", "of": {"defect": "Cd on Cu's site"}, "method": {"name": "r²SCAN+rVV10 supercell at one k-point, searched from several starting structures in PBEsol, corrected for its size, and set against HSE06's band edges", "program": "VASP 6.6.1, with our DFT code for the band edges and the permittivity, and pydefect 0.10.1 for the correction", "known_error": "This sort of defect wasn't checked systematically, but donors' levels deeper than 0.1 eV were 0.4 eV from measured ones on average, and anion vacancies' 0.6 eV; formation energies were 0.5 eV off for Schottky and Frenkel pairs, nearly all in halides, and a like calculation of neutral oxygen vacancies was 0.8 eV off."}, "notes": ["Charges from +1 to −1 were calculated, in a supercell of 48 atoms whose images lie 11.4 Å apart. There, at one mean-value k-point, away from Γ, VASP relaxed eight defect structures with PBEsol, and then, with r²SCAN+rVV10, the best at each charge that the defect held. A relaxation stops, often at its first step in the second functional, once it is predicted to gain under 4 meV more in the first or 8 meV in the second, and that gain is counted. One that runs out of steps may have up to 50 meV left. The size correction (after Kumagai and Oba) uses a static permittivity of 13.0 to 13.9 by axis, from our DFT code's perturbation theory with r²SCAN. That functional gives this crystal a direct gap of only 0.22 eV, so the permittivity is a rough one, from a coarse k-mesh that avoids the points of high symmetry.", "Only the nearest neighbours are listed, so longer bonds may be left out.", "The remaining notes are on the crystal's structure and ground state.", "r²SCAN+rVV10 puts Cu's and Ag's filled d levels too high, so such a compound's gap is typically 0.6 to 1.1 eV too narrow, and can close.", "With spin–orbit coupling a gap in r²SCAN+rVV10 is usually too narrow, so it needn't be nearer the real one than the gap without."], "caution": "Some of these results are doubtful; see the notes after them.", "structure": {"cell": {"a": 6.151, "c": 11.914}, "sites": [["Cu", "4d", 0, 0.5, 0.25], ["Cd", "2a", 0, 0, 0], ["Ge", "2b", 0, 0, 0.5], ["Te", "8i", 0.2359, 0.2359, 0.3623]], "relaxed_in": "r²SCAN+rVV10", "starting_structure": "a calculated one from the Materials Project"}, "values": {"host_band_gap_eV": 0.68, "stable_charges": [1, 0], "transition_levels": [{"charges": "+1/0", "above_valence_band_eV": 0.67, "below_conduction_band_eV": 0.02, "kind": "shallow donor"}], "formation_energy_with_fermi_level_at_valence_band_top_eV": {"+1": 0.11, "0": 0.78}, "formation_energy_with_fermi_level_in_mid_gap_eV": 0.45, "growth_for_these_energies": {"favours_the_defect": "most", "chemical_potentials_from_elements_at_0_K_eV": {"Cd": -0.9, "Cu": -0.13}, "in_equilibrium_with": ["the phases into which the crystal would decompose, in its place", "solid CdTe from the Materials Project", "solid GeTe from Alexandria"]}}, "ground_state": {"method": "r²SCAN+rVV10", "program": "our DFT code", "energy_above_hull_meV_per_atom": 13, "magnetic_order": "none"}, "notes_on_the_results": {"notes": ["Aligned by the mean electrostatic potential, HSE06's valence-band top lies 0.39 eV below r²SCAN+rVV10's, and its conduction-band bottom 0.13 eV above r²SCAN+rVV10's, whose gap is 0.16 eV with the supercell's settings. Spin–orbit coupling is left out, and may narrow that gap by up to a few tenths of an eV. Unless it is said below, a deep level stays put while those edges move, so its depth changes by that edge's shift.", "The level (+1/0) is shallow: no deeper state of its electron was found by a search that began in PBEsol, and a hydrogen-like model with a calculated band mass of 0.21 free-electron masses binds it by roughly 0.016 eV.", "At a charge of +1, it has 4 Te at 2.80 Å, where Cu had 4 Te at 2.56 Å.", "These energies put the crystal 13 meV per atom above its competing phases of other formulas, which is within the functional's error, so it is taken as level with them, which narrows the chemical potentials' range or fixes them.", "At a charge of −1 the extra electrons spread widely from each of the search's usual starting structures that settled in PBEsol, whose conduction band lies too low. So four distorted starting structures were relaxed again at a k-point where that band lies 0.17 eV higher. None gave a settled structure with those electrons localised in the gap. A DX centre isn't ruled out."]}, "run_times": {"this_property": ["Our DFT code, r²SCAN single point, 2 runs (8 atoms): 18 s (75 k-points) and 19 s (200 k-points) on 4 vCPUs (Intel Xeon).", "Our DFT code, r²SCAN single point with band energies, 5 runs (8 atoms): from 10 s (5×5×5 k-mesh, bands at 7 k-points) to 24 s (75 k-points, bands at 4 k-points) on 4 vCPUs, summing to 88 s.", "Our DFT code, HSE06 single point with band energies, 2 runs (8 atoms, 75 k-points): 49 s (bands at 3 k-points) and 61 s (bands at 1 k-point) on 16 vCPUs.", "Our DFT code, HSE06 single point (8 atoms, 75 k-points): 29 s on 16 vCPUs (AMD EPYC).", "Our DFT code, r²SCAN DFPT permittivity and Born charges with their ground state (8 atoms, 32 k-points): 5.6 min on 4 vCPUs (AMD EPYC 9R45).", "Our DFT code, r²SCAN DFPT Γ-point phonons with their ground state (8 atoms, 32 k-points): 66 min on 4 vCPUs (AMD EPYC 7R43).", "pydefect, finite-size charge corrections, 7 runs: 2 s each on 4 vCPUs, summing to 14 s.", "Its runs, timed or not, include those on the perfect crystal, and any on an element, but not those behind its hull of competing phases."]}}